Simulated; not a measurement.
{"formula": "V3WIr4", "space_group": "Cmmm", "property": "magnetic ground state among collinear orders", "method": {"name": "r²SCAN", "program": "dft", "known_error": "On metals of V to Ni other than oxides and halides in our tests, it told rightly whether a magnet has a net moment or is an antiferromagnet in 82 of 96, made strong magnets' net moments 14% too large on average, and gave moments to 13 of 22 that have no magnetic order. Its competing phases and elements may have used any of our builds. Put on one zero, their energies agreed within 0.13 meV per atom in nine of ten, but about one magnetic run in fifty ended in another state."}, "notes": ["The moments are spins alone, and a site's is that within a sphere whose radius is about 0.4 of its atom's shortest bond.", "A label such as V1 counts that element's sites, in the structure's order.", "The values with spin–orbit coupling rest on a further run, with no atom moved and the spins started along c. All the others leave it out.", "The polarisation is averaged over about 0.1 eV.", "Moments that are too large can reverse the polarisation's sign, as they do in iron.", "In our tests r²SCAN made most magnetic metals' net moments too large, a few by over half. A weak moment can be several times too large, and even a large one may not be real."], "caution": "Some of these results are doubtful; see the notes after them.", "values": {"magnetic_order": "ferromagnetic", "kind_of_order_is_decided_in_this_method": false, "net_moment_μB_per_formula_unit": 0.71, "magnetisation_T": 0.073, "site_moments_μB": {"V1": 0.48, "V2": 0.15, "W": -0.07}, "spin_polarisation_at_fermi_level_percent": 14, "with_spin_orbit": {"sizes_of_spin_moments_μB": {"V": {"from": 0.16, "to": 0.44}}, "net_spin_moment_μB_per_formula_unit": 0.67}, "without_it_on_the_same_k_points": {"sizes_of_spin_moments_μB": {"V": {"from": 0.16, "to": 0.45}}, "net_spin_moment_μB_per_formula_unit": 0.67}, "list_of_orders": [{"order": "spins opposed in all of the V1–V1 pairs at 3.89 Å and all at 5.37 Å (0.5 μB on only 1/3 of the V)", "energy_meV_per_magnetic_atom": -2.3}, {"order": "spins opposed in all of the V1–V1 pairs at 3.89 Å and none at 5.37 Å (0.6 μB on only 1/3 of the V)", "energy_meV_per_magnetic_atom": -1.3}, {"order": "parallel spins", "energy_meV_per_magnetic_atom": 0}, {"order": "spins opposed in none of the V1–V1 pairs at 3.89 Å and all at 5.37 Å (0.4 μB on only 1/3 of the V)", "energy_meV_per_magnetic_atom": 3.1}]}, "structure": {"cell": {"a": 7.397, "b": 7.781, "c": 3.89}, "sites": [["V", "2a", 0, 0, 0], ["V", "4j", 0, 0.2637, 0.5], ["W", "2b", 0.5, 0, 0], ["Ir", "4e", 0.25, 0.25, 0], ["Ir", "4h", 0.2354, 0, 0.5]], "relaxed_in": "r²SCAN", "starting_structure": "a calculated one, made by putting other elements into a structure from the Materials Project or the Crystallography Open Database and relaxing it with the learned potential PET-OMat"}, "ground_state": {"method": "r²SCAN", "program": "dft", "energy_above_hull_meV_per_atom": 41}, "notes_on_the_results": {"notes": ["By their coarse meshes of k-points, the list's energies can be several meV off.", "The magnetic order is undecided, since the lowest states are too close to rank with confidence. One of them has opposed spins and no net moment, and the values are for another. DFT often gives a metal weak moments that the real one lacks, so this one's may not be real.", "This is the lowest state found from 14 collinear starts. The list's distances and energies, per magnetic atom, are from rougher runs with fewer k-points, on the structure relaxed from parallel spins. With the two compared states relaxed and with the full k-points, the best other state lies 0.5 meV per magnetic atom higher. The list leaves out further states, from +3.7 up. The atoms that count as magnetic here are 1/3 of the V."]}}